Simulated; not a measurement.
{"formula": "Na2ZnTi3O8", "space_group": "R3m", "property": "Bader charges", "method": {"name": "r²SCAN, with Bader's analysis of the density", "program": "our DFT code", "known_error": "In our tests on over 100 crystals, our DFT code's and VASP's mean charges of an element differed by 0.01 e in the median, and by about 0.3 e at most, in perchlorates, where our DFT code's match a calculation with all the electrons."}, "notes": ["Sites are numbered by element in the order of the structure's list, and are given only where an element's atoms differ by 0.05 e or more.", "A Bader charge is not an oxidation state: in a salt it's usually smaller, and in an alloy it also counts how the atoms share the space.", "Our own script averages the atoms' charges, and gives any maximum of the density on a bond between two like atoms of a non-metal or metalloid to those atoms.", "The remaining notes are on the crystal's structure and ground state.", "The gap in r²SCAN is typically 20 to 30% too narrow, by our tests."], "structure": {"cell": {"a": 5.987, "c": 16.641}, "sites": [["Na", "3a", 0, 0, 0], ["Na", "3a", 0, 0, 0.3649], ["Zn", "3a", 0, 0, 0.5708], ["Ti", "9b", 0.1685, 0.8315, 0.8308], ["O", "3a", 0, 0, 0.2295], ["O", "3a", 0, 0, 0.7729], ["O", "9b", 0.1522, 0.8478, 0.107], ["O", "9b", 0.1808, 0.8192, 0.5651]], "relaxed_in": "r²SCAN", "starting_structure": "a calculated one from the Alexandria database"}, "values": {"mean_charges_e": {"Na": 0.89, "Zn": 1.31, "Ti": 2.32, "O": -1.26}, "charges_of_unlike_sites_e": {"O1": -1.27, "O2": -1.24, "O3": -1.23, "O4": -1.28}, "mean_basin_volumes_Å3": {"Na": 8.7, "Zn": 12.6, "Ti": 6.9, "O": 15.2}}, "ground_state": {"method": "r²SCAN", "program": "our DFT code", "energy_above_hull_meV_per_atom": 56, "magnetic_order": "none"}, "run_times": {"this_property": ["Our DFT code, r²SCAN single point with Bader charges (14 atoms, 245 k-points): 26 s on 4 vCPUs (Intel Xeon)."]}}